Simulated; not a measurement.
{"formula": "Rb4BiPa3O12", "space_group": "Im-3m", "property": "electric field gradients and quadrupole couplings", "method": {"name": "r²SCAN", "program": "dft", "known_error": "In our tests on 74 crystals, 83 quadrupole couplings of various elements lay typically 10% from the measured ones, and within 25% four times in five, though small ones can be far off."}, "notes": ["The gradients are for atoms at rest. Vzz is the tensor's principal value of largest size. A coupling is the size of eQVzz/h, for the isotope's tabulated quadrupole moment Q (Stone, IAEA, INDC(NDS)-0833, 2021). A site's number counts its element's sites in the structure's order. The gradients are calculated with harder PAW data than usual, which can change the gradients at elements other than Pa by about a tenth.", "Spin–orbit coupling is left out, which can move the gradients at and beside Bi and Pa. In our tests it moved some heavy elements' by next to nothing, and Bi's in Bi₂Se₃ by over half.", "The remaining notes are on the crystal's structure and ground state.", "Few compounds of Pa have been made, so a missing competing phase is likelier than usual.", "Where empty 5f levels set the gap, that in r²SCAN can be far narrower than a hybrid functional's, and we haven't tested it against measurement.", "With spin–orbit coupling a gap in r²SCAN is usually too narrow, so it needn't be nearer the real one than the gap without."], "structure": {"cell": {"a": 8.681}, "sites": [["Rb", "8c", 0.25, 0.25, 0.25], ["Bi", "2a", 0, 0, 0], ["Pa", "6b", 0, 0.5, 0.5], ["O", "12d", 0.25, 0, 0.5], ["O", "12e", 0.2471, 0, 0]], "relaxed_in": "r²SCAN", "starting_structure": "a calculated one from the Alexandria database"}, "values": {"sites": {"Rb": {"Vzz_1e21_V_per_m2": -1.36, "asymmetry": 0.0, "isotope": "87Rb", "quadrupole_coupling_size_MHz": 4.39, "highest_NQR_line_MHz": 2.19}, "Bi": {"Vzz_1e21_V_per_m2": 0.0}, "Pa": {"Vzz_1e21_V_per_m2": 20.9, "asymmetry": 0.0, "Vzz_axis": "along ⟨100⟩ (towards a neighbouring O)"}, "O1": {"Vzz_1e21_V_per_m2": 0.52, "asymmetry": 0.0, "isotope": "17O", "quadrupole_coupling_size_MHz": 0.324, "highest_NQR_line_MHz": 0.097}, "O2": {"Vzz_1e21_V_per_m2": 10.1, "asymmetry": 0.0, "isotope": "17O", "quadrupole_coupling_size_MHz": 6.27, "highest_NQR_line_MHz": 1.88}}}, "ground_state": {"method": "r²SCAN", "program": "dft", "energy_above_hull_meV_per_atom": 5, "magnetic_order": "none"}, "notes_on_the_results": {"notes": ["Among the atoms of Pa, Vzz lies along 3 different directions."]}, "run_times": {"this_property": ["r²SCAN single point with electric field gradients (20 atoms, 5×5×5 k-mesh, 800 eV cutoff): 38 s on 4 vCPUs (AMD EPYC)."]}}